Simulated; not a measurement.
{"formula": "CaRhBi2", "space_group": "Cmcm", "property": "orbital make-up of the electronic states", "method": {"name": "r²SCAN+rVV10, with Löwdin's projections of the states", "program": "our DFT code", "known_error": "In our tests on 61 crystals, our DFT code and VASP agreed within 0.05 eV on a centre and 1 point on a share nine times in ten, but another choice of orbitals often changes a share by 10 to 60% of itself, and typically moves a centre by 0.1 eV, or by 0.3 for an early metal's d and 0.7 for a metal's p."}, "notes": ["Our DFT code projects the states on free atoms' orbitals, made orthogonal by Löwdin's method, and our own script averages over energy, so counts and shares are approximate.", "A shell's centre is the mean energy of the middle 80% of its filled states, over all its element's atoms, and its marks are the means around their 10% and 90% points. Its count includes its share of the bonds, so a formally empty shell has one too.", "Energies are from the Fermi level, and states are counted down to −12 eV, or −17 for Bi 6s and Bi 6p. A shell may have gaps between its marks, so its centre is a mean and needn't be a level. Weight in a distant band can pull a mark far out, and the centre too.", "Densities of states are of both spins, and are converged to about 5%, except beside narrow peaks and in dips. Those at the Fermi level are averaged over about 0.1 eV, so beside a steep edge they take in its tail.", "The rest of the states lies in shells that aren't named, such as most elements' outer s, or in no orbital, as between the atoms. Most metals' empty p shells aren't projected on, so their neighbours' counts and shares take in part of that weight.", "The empty d shell of Ca is projected on for the shares, and not for the counts.", "The d shell of Ca is wide enough to take in part of the neighbours' states, so its weight at the Fermi level can be too high.", "These states are calculated without spin–orbit coupling, which would split Bi 6p."], "caution": "The crystal's structure or ground state is in some doubt; see the notes after the results.", "structure": {"cell": {"a": 4.296, "b": 11.51, "c": 7.98}, "sites": [["Ca", "4c", 0, 0.0717, 0.25], ["Rh", "4c", 0, 0.7992, 0.25], ["Bi", "8f", 0, 0.3577, 0.0406]], "relaxed_in": "r²SCAN+rVV10", "starting_structure": "a calculated one from the Alexandria database"}, "values": {"filled_shells": {"Rh 4d": {"electrons_per_atom": 8.6, "centre_eV": -2.39, "lower_mark_eV": -4.1, "upper_mark_eV": -1.1}, "Bi 6s": {"electrons_per_atom": 1.8, "centre_eV": -11.44, "lower_mark_eV": -12.8, "upper_mark_eV": -6.4}, "Bi 6p": {"electrons_per_atom": 3.6, "centre_eV": -3.39, "lower_mark_eV": -5.9, "upper_mark_eV": -0.9}}, "states_at_the_fermi_level_per_eV_per_atom": 0.3, "mean_states_per_eV_per_atom_in_ranges_from_the_fermi_level": {"−1.5 to 0 eV": 0.54, "−0.3 to 0 eV": 0.32, "0 to 0.3 eV": 0.32, "0 to 1.5 eV": 0.5}, "shares_at_the_fermi_level_percent": {"Bi 6p": 42, "Rh 4d": 31, "Ca 3d": 12, "Bi 6s": 5, "the rest": 9}, "states_at_the_fermi_level_per_eV_per_atom_of_its_element": {"Ca 3d": 0.14, "Rh 4d": 0.37, "Bi 6s": 0.032, "Bi 6p": 0.25}}, "ground_state": {"method": "r²SCAN+rVV10", "program": "our DFT code", "energy_above_hull_meV_per_atom": 55, "magnetic_order": "none"}, "notes_on_the_results": {"notes": ["Within 1.5 eV of the Fermi level the density of states, per eV and atom and averaged over about 0.1 eV, is highest (0.97) at the lower end of that range. Within 1.5 eV of the Fermi level it is lowest (0.29) at −0.05 eV.", "The remaining notes are on the crystal's structure and ground state.", "Another structure of this formula, one from Alexandria in space group P4/nmm, lies 22 meV per atom below the crystal."]}, "run_times": {"this_property": ["Our DFT code, r²SCAN+rVV10 single point with density of states, 2 runs (8 atoms, 405 k-points, 2,304-point k-mesh for the density of states): 26 to 27 s each on 16 vCPUs (AMD EPYC).", "Of these, the runs added for the analysis of the shells (methods run: r²SCAN+rVV10) used 6.9 vCPU-minutes.", "Of these, the runs added for the analysis of the Fermi level (methods run: r²SCAN+rVV10) used 7.2 vCPU-minutes.", "A calculation may also rest on runs that weren't added for it."]}}